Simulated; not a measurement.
{"formula": "RbKTe2", "space_group": "P-62m", "property": "band gap under pressure", "method": {"name": "r²SCAN+rVV10, from cells of slightly less and more volume with the shape and atoms relaxed, at 0 K", "program": "dft", "known_error": "In our tests of r²SCAN on nine mostly stiff crystals without moments, the gap's dE/d ln V was on average 1.0 eV from the measured one and its dE/dP 7 meV per GPa, though a soft crystal's error per GPa can be many times that."}, "notes": ["The slopes leave out spin–orbit coupling, which can change them.", "The remaining notes are on the crystal's structure and ground state.", "Without spin–orbit coupling, a narrow gap in r²SCAN+rVV10 of a compound of Sb, Te, Hg or Tl can be too wide as well as too narrow.", "With spin–orbit coupling a gap in r²SCAN+rVV10 is usually too narrow, so it needn't be nearer the real one than the gap without."], "caution": "Some of these results are doubtful; see the notes after them.", "structure": {"cell": {"a": 9.664, "c": 6.582}, "sites": [["Rb", "3f", 0.3484, 0, 0], ["K", "3g", 0.6805, 0, 0.5], ["Te", "2e", 0, 0, 0.2136], ["Te", "4h", "1/3", "2/3", 0.2877]], "relaxed_in": "r²SCAN+rVV10", "starting_structure": "a calculated one, made by putting other elements into a structure from the Materials Project or the Crystallography Open Database and relaxing it with the learned potential PET-OMat"}, "values": {"gap_slope_with_pressure_meV_per_GPa": -85.8, "gap_slope_with_log_volume_eV": 1.28, "least_direct_gap_slope_with_log_volume_eV": 0.73, "hydrostatic_bulk_modulus_GPa": 14.9}, "ground_state": {"method": "r²SCAN+rVV10", "program": "dft", "energy_above_hull_meV_per_atom": 28, "band_gap_eV": 0.67, "band_gap_with_spin_orbit_eV": 0.44, "magnetic_order": "none"}, "notes_on_the_results": {"notes": ["With 2% less and more volume (steps of 0.02 in ln V), and the shape and atoms relaxed, the pressure changes by +0.31 and −0.28 GPa, which is a bulk modulus of 14.9 GPa. Each 1% of volume changes a by 0.31% and c by 0.39%.", "The r²SCAN+rVV10 gap changes by −28 meV when squeezed and by +23 meV when stretched, so dE/d ln V is 1.28 eV and dE/dP is −85.8 meV per GPa.", "The least direct gap changes by −15 meV when squeezed and by +14 meV when stretched, so its dE/d ln V is 0.73 eV and its dE/dP is −49.0 meV per GPa.", "A slope of under 1 eV in the volume is within the method's error, so even its sign is unsure."]}, "run_times": {"this_property": ["r²SCAN+rVV10 relaxation in a fixed cell, 7 runs (12 atoms, 96 k-points): from 6 s (1 step) to 21 s (4 steps) on 16 vCPUs, summing to 93 s.", "r²SCAN+rVV10 single point with band energies, 3 runs (12 atoms, 80 k-points, bands at 28 k-points): 15 to 19 s each on 16 vCPUs (Intel Xeon), summing to 53 s.", "Together these used 39 vCPU-minutes."]}}